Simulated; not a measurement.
{"formula": "LiGd4CuO8", "space_group": "Cmmm", "property": "magnetic ordering temperature, exchange couplings and magnons", "method": {"name": "r²SCAN fit to collinear orders' energies, with a classical Monte Carlo", "program": "The DFT code and UppASD 6.0.2", "known_error": "Our tests had too few crystals with such spins to give its error."}, "notes": ["The couplings are from the energies of collinear orders, with the relaxed crystal held. 13 runs were made, in cells of up to 28 atoms. The k-meshes have 60 to 120 points.", "The magnons are from linear spin-wave theory without anisotropy.", "The Curie–Weiss temperature is much rougher than an ordering temperature, and can have the wrong sign where couplings compete.", "A coupling's neighbours are the number of such pairs that an atom of its first site has, on average.", "With the same couplings, quantum spins S would have mean-field and Curie–Weiss temperatures (S + 1)/S times as large as these classical ones.", "The model leaves out the spins' dipolar energy, which matters where they order at a few kelvin.", "An element's sites are numbered as they come in the structure.", "The remaining notes are on the crystal's structure and ground state.", "r²SCAN can choose the wrong magnetic order, or give one to a crystal that really has none."], "structure": {"cell": {"a": 5.479, "b": 11.816, "c": 5.479}, "sites": [["Li", "2a", 0, 0, 0], ["Gd", "4i", 0, 0.3511, 0], ["Gd", "4j", 0, 0.1494, 0.5], ["Cu", "2c", 0.5, 0, 0.5], ["O", "8m", 0.25, 0.25, 0.2491], ["O", "8o", 0.2617, 0, 0.262]], "relaxed_in": "r²SCAN", "starting_structure": "a calculated one, made by putting other elements into a structure from the Materials Project or the Crystallography Open Database and relaxing it with the learned potential PET-OMat"}, "values": {"neel_temperature_K": 8.4, "mean_field_temperature_K": 14, "curie_weiss_temperature_K": -22, "model_keeps_the_order": true, "magnon_bandwidth_meV": 1.1, "fastest_magnon_speed_km_per_s": 0.33, "mean_spins_with_what_they_induce_μB": {"Gd1": 7.0, "Gd2": 7.0}, "chief_couplings": [{"pair": "Gd1–Gd1", "distance_Å": 3.52, "neighbours": 1, "spins": "opposed", "J_meV": -0.3}, {"pair": "Gd1–Gd1", "distance_Å": 3.63, "neighbours": 2, "spins": "opposed", "J_meV": -1.08}, {"pair": "Gd2–Gd2", "distance_Å": 3.53, "neighbours": 1, "spins": "opposed", "J_meV": -0.25}, {"pair": "Gd2–Gd2", "distance_Å": 3.63, "neighbours": 2, "spins": "opposed", "J_meV": -1.11}, {"pair": "Gd1–Gd2", "distance_Å": 3.63, "neighbours": 2, "spins": "opposed", "J_meV": -1.1}, {"pair": "Gd1–Gd2", "distance_Å": 3.87, "neighbours": 4, "spins": "parallel", "J_meV": -0.26}, {"pair": "Gd1–Gd2", "distance_Å": 5.24, "neighbours": 4, "spins": "opposed", "J_meV": -0.03}]}, "ground_state": {"method": "r²SCAN", "program": "dft", "energy_above_hull_meV_per_atom": 11, "magnetic_order": "antiferromagnetic"}, "notes_on_the_results": {"notes": ["They are fitted to E = −Σ J e·e over pairs of unit vectors, so a positive J favours parallel spins. There are 7 couplings, out to 5.2 Å, which take in those of longer bonds. The fit misses the energies by 0.02 meV per spin, where those energies span 4.8 meV per spin.", "All of one atom's couplings add up to: Gd1 +3.73, Gd2 +3.75 meV. In such a sum each counts as positive where it favours this order. In the model, parallel spins lie 4.8 meV per spin above this order, with the structure held.", "In the model this order is stable against every small turn, so no spiral, canting or other order lies lower.", "The remaining notes are on the crystal's structure and ground state.", "At its size, the gap in r²SCAN is typically 20 to 40% too narrow, by our tests, and can be under half the real one."]}, "run_times": {"this_property": ["r²SCAN single point, 6 runs (14 atoms, 120 k-points, spin-polarised): 28 to 46 s each on 4 vCPUs (Intel Xeon), summing to 4.0 min.", "r²SCAN single point, 7 runs (28 atoms, spin-polarised): from 19 s (60 k-points) to 34 s (72 k-points) on 16 vCPUs (Intel Xeon), summing to 3.0 min.", "UppASD, classical Heisenberg Monte Carlo temperature scan with the model's ground state and spin waves (4 spins and 26 couplings per cell, supercells of some thousands of spins): 21 s on 16 vCPUs (AMD EPYC).", "Together these used 70 vCPU-minutes."]}}